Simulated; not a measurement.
{"formula": "V3AlC", "space_group": "Cmcm", "property": "electric field gradients and quadrupole couplings", "method": {"name": "r²SCAN", "program": "dft", "known_error": "In our tests on 74 crystals, none a known magnet or with a U, 83 quadrupole couplings lay typically 10% from the measured ones, but small ones can be far off, and in four salts with nearly degenerate d orbitals Fe's Mössbauer splittings were mostly 1.6 to 3 times too large."}, "notes": ["The gradients are for atoms at rest. Vzz is the tensor's principal value of largest size. A coupling is the size of eQVzz/h, for the isotope's tabulated quadrupole moment Q (Stone, IAEA, INDC(NDS)-0833, 2021). A site's number counts its element's sites in the structure's order.", "The gradients are those of the magnetic state, whose order, uneven filling of the orbitals or slight distortion can give a site a gradient or an asymmetry that the structure's symmetry forbids. Where it makes a site's atoms differ, the largest is given. An NQR line leaves out the hyperfine field of that order, which would split it."], "caution": "Some of these results are doubtful; see the notes after them.", "structure": {"cell": {"a": 2.92, "b": 10.242, "c": 8.147}, "sites": [["V", "4c", 0, 0.0357, 0.25], ["V", "8f", 0, 0.3701, 0.0285], ["Al", "4c", 0, 0.7511, 0.25], ["C", "4a", 0, 0, 0]], "relaxed_in": "r²SCAN", "starting_structure": "a guess, made by putting other elements into a known structure and scaling its cell"}, "values": {"sites": {"V1": {"Vzz_1e21_V_per_m2": -6.26, "asymmetry": 0.94, "isotope": "51V", "quadrupole_coupling_size_MHz": 7.87, "highest_NQR_line_MHz": 1.53}, "V2": {"Vzz_1e21_V_per_m2": 5.85, "asymmetry": 0.14, "isotope": "51V", "quadrupole_coupling_size_MHz": 7.36, "highest_NQR_line_MHz": 1.57}, "Al": {"Vzz_1e21_V_per_m2": 2.36, "asymmetry": 0.89, "Vzz_axis": "along a", "isotope": "27Al", "quadrupole_coupling_size_MHz": 8.37, "highest_NQR_line_MHz": 2.26}, "C": {"Vzz_1e21_V_per_m2": 0.59, "asymmetry": 0.06}}}, "ground_state": {"method": "r²SCAN", "program": "dft", "energy_above_hull_meV_per_atom": 68, "magnetic_order": "antiferromagnetic"}, "notes_on_the_results": {"notes": ["By Löwdin's projections, Al's p orbital along the axis of Vzz holds 0.78 electrons, and the two across it 0.94 each on average. These counts move charge from anions to cations, so they compare only between sites with like neighbours, and to about 0.03 electron. In our tests an imbalance of under 0.2 electron followed the gradient poorly.", "At V1, V2 and C, a coarser mesh of k-points may change the gradient by up to a quarter, or by 0.04 × 10²¹ V/m² where it is small.", "Where the asymmetry is near 1, Vzz's sign and axis say little.", "The remaining notes are on the crystal's structure and ground state.", "Only some starts reach its moments, and DFT often gives such a metal moments that the real one lacks, so this one's may not be real."]}, "run_times": {"this_property": ["r²SCAN single point with electric field gradients, 2 runs (20 atoms, spin-polarised): 67 s (360 k-points) and 95 s (768 k-points) on 16 vCPUs (AMD EPYC).", "r²SCAN single point (20 atoms, 400 k-points, spin-polarised): 67 s on 16 vCPUs (AMD EPYC).", "Together these used 61 vCPU-minutes."]}}